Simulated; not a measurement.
{"formula": "HfNbSb", "space_group": "Pmmn", "property": "Mössbauer parameters", "of": {"nucleus": "121Sb"}, "method": {"name": "r²SCAN", "program": "dft", "known_error": "In our tests its isomer shifts missed 16 measured ones by 0.5 mm/s on average, and its quadrupole couplings missed 83 measured ones of various elements, three of them Sb's, by 10% in the median."}, "notes": ["The parameters are for atoms at rest. Velocities are for the γ ray of 37.13 keV. The coupling is eQVzz, for the ground level's tabulated quadrupole moment Q of −543 mb (Stone, IAEA, INDC(NDS)-0833, 2021).", "The isomer shift is against InSb, from the density at the nucleus by a straight line that is fitted to the measured shifts of 16 sites. In our tests that line put InSb itself at +0.47 mm/s, and not at zero. How well it ranks similar crystals hasn't been tested.", "Spin–orbit coupling is left out, which can move the gradients at and beside Hf and Sb. In our tests it moved some heavy elements' by next to nothing, and Bi's in Bi₂Se₃ by over half."], "caution": "The crystal's structure or ground state is in some doubt; see the notes after the results.", "values": {"sites": {"Sb": {"isomer_shift_mm_per_s": 2.68, "quadrupole_coupling_mm_per_s": -1.88, "Vzz_1e21_V_per_m2": 4.29, "asymmetry": 0.47, "Vzz_axis": "along b"}}}, "structure": {"origin_choice": 2, "cell": {"a": 3.68, "b": 4.412, "c": 7.596}, "sites": [["Hf", "2a", 0.25, 0.25, 0.1507], ["Nb", "2b", 0.25, 0.75, 0.5122], ["Sb", "2a", 0.25, 0.25, 0.7725]], "relaxed_in": "r²SCAN", "starting_structure": "a calculated one from the Alexandria database"}, "ground_state": {"method": "r²SCAN", "program": "dft", "energy_above_hull_meV_per_atom": 20, "magnetic_order": "none"}, "notes_on_the_results": {"notes": ["By Löwdin's projections, Sb's valence shell holds 1.39 s and 3.62 p electrons, of which the p orbital along the axis of Vzz holds 1.20 electrons, and the two across it 1.21 each on average. These counts move charge from anions to cations, so they compare only between sites with like neighbours, and to about 0.03 electron. In our tests an imbalance of under 0.2 electron followed the gradient poorly. In a few test crystals an s electron was worth about −19 mm/s of shift, and a p electron +1.", "The remaining notes are on the crystal's structure and ground state.", "The crystal lies 20 meV per atom above another structure of this formula, one built by analogy with a form of HfNbP, in space group Pnma."]}, "run_times": {"this_property": ["r²SCAN single point with electric field gradients (6 atoms, 3,080 k-points): 12 s on 16 vCPUs (AMD EPYC).", "r²SCAN single point with electric field gradients (6 atoms, 1,440 k-points): 71 s on 4 vCPUs (Intel Xeon).", "r²SCAN single point (6 atoms, 700 k-points): 48 s on 4 vCPUs (Intel Xeon).", "Together these used 11 vCPU-minutes."]}}